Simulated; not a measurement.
{"formula": "Ca4Mn2Al2O11", "space_group": "Fmmm", "property": "electric field gradients and quadrupole couplings", "method": {"name": "r²SCAN+U (U = 1.7 eV on Mn)", "program": "dft", "known_error": "In our tests on 74 crystals, none a known magnet or with a U, 83 quadrupole couplings lay typically 10% from the measured ones, but small ones can be far off, and in four salts with nearly degenerate d orbitals Fe's Mössbauer splittings were mostly 1.6 to 3 times too large."}, "notes": ["The gradients are for atoms at rest. Vzz is the tensor's principal value of largest size. A coupling is the size of eQVzz/h, for the isotope's tabulated quadrupole moment Q (Stone, IAEA, INDC(NDS)-0833, 2021). A site's number counts its element's sites in the structure's order.", "The gradients are those of the magnetic state, whose order, uneven filling of the orbitals or slight distortion can give a site a gradient or an asymmetry that the structure's symmetry forbids. Where it makes a site's atoms differ, the largest is given. An NQR line leaves out the hyperfine field of that order, which would split it.", "The remaining notes are on the crystal's structure and ground state.", "In our tests on oxides, the gap in r²SCAN with a U missed measured ones by 0.5 eV on average, and was about as often too wide as too narrow.", "r²SCAN+U can choose the wrong magnetic order, or give one to a crystal that really has none."], "caution": "Some of these results are doubtful; see the notes after them.", "structure": {"cell": {"a": 7.451, "b": 7.592, "c": 29.24}, "sites": [["Ca", "16m", 0, 0.2216, 0.0711], ["Ca", "16m", 0, 0.2484, 0.1933], ["Mn", "16n", 0.2424, 0, 0.3754], ["Al", "8d", 0.25, 0, 0.25], ["Al", "8g", 0.3243, 0, 0], ["O", "8f", 0.25, 0.25, 0.25], ["O", "8h", 0, 0.3353, 0], ["O", "8i", 0, 0, 0.1315], ["O", "8i", 0, 0, 0.2411], ["O", "8i", 0, 0, 0.3927], ["O", "16j", 0.25, 0.25, 0.1215], ["O", "16n", 0.2013, 0, 0.3157], ["O", "16n", 0.2115, 0, 0.0524]], "relaxed_in": "r²SCAN+U (U = 1.7 eV on Mn)", "starting_structure": "a calculated one from the Alexandria database"}, "values": {"sites": {"Ca1": {"Vzz_1e21_V_per_m2": 1.8, "asymmetry": 0.73, "isotope": "43Ca", "quadrupole_coupling_size_MHz": 1.78, "highest_NQR_line_MHz": 0.36}, "Ca2": {"Vzz_1e21_V_per_m2": -2.64, "asymmetry": 0.43, "isotope": "43Ca", "quadrupole_coupling_size_MHz": 2.61, "highest_NQR_line_MHz": 0.548}, "Mn": {"Vzz_1e21_V_per_m2": 1.09, "asymmetry": 0.12, "isotope": "55Mn", "quadrupole_coupling_size_MHz": 8.72, "highest_NQR_line_MHz": 2.61}, "Al1": {"Vzz_1e21_V_per_m2": 2.46, "asymmetry": 0.21, "Vzz_axis": "towards a neighbouring O", "isotope": "27Al", "quadrupole_coupling_size_MHz": 8.71, "highest_NQR_line_MHz": 2.59}, "Al2": {"Vzz_1e21_V_per_m2": 2.8, "asymmetry": 0.94, "Vzz_axis": "along b", "isotope": "27Al", "quadrupole_coupling_size_MHz": 9.92, "highest_NQR_line_MHz": 2.65}, "O1": {"Vzz_1e21_V_per_m2": 3.56, "asymmetry": 0.44, "isotope": "17O", "quadrupole_coupling_size_MHz": 2.2, "highest_NQR_line_MHz": 0.639}, "O2": {"Vzz_1e21_V_per_m2": 3.97, "asymmetry": 0.39, "isotope": "17O", "quadrupole_coupling_size_MHz": 2.46, "highest_NQR_line_MHz": 0.718}, "O3": {"Vzz_1e21_V_per_m2": 11.0, "asymmetry": 0.11, "isotope": "17O", "quadrupole_coupling_size_MHz": 6.84, "highest_NQR_line_MHz": 2.05}, "O4": {"Vzz_1e21_V_per_m2": 3.86, "asymmetry": 0.48, "isotope": "17O", "quadrupole_coupling_size_MHz": 2.39, "highest_NQR_line_MHz": 0.688}, "O5": {"Vzz_1e21_V_per_m2": 9.91, "asymmetry": 0.4, "isotope": "17O", "quadrupole_coupling_size_MHz": 6.14, "highest_NQR_line_MHz": 1.79}, "O6": {"Vzz_1e21_V_per_m2": 11.0, "asymmetry": 0.02, "isotope": "17O", "quadrupole_coupling_size_MHz": 6.83, "highest_NQR_line_MHz": 2.05}, "O7": {"Vzz_1e21_V_per_m2": 10.3, "asymmetry": 0.08, "isotope": "17O", "quadrupole_coupling_size_MHz": 6.41, "highest_NQR_line_MHz": 1.92}, "O8": {"Vzz_1e21_V_per_m2": 5.77, "asymmetry": 0.22, "isotope": "17O", "quadrupole_coupling_size_MHz": 3.57, "highest_NQR_line_MHz": 1.06}}}, "ground_state": {"method": "r²SCAN+U", "program": "dft", "energy_above_hull_meV_per_atom": 43, "magnetic_order": "antiferromagnetic"}, "notes_on_the_results": {"notes": ["By Löwdin's projections, Al1's p orbital along the axis of Vzz holds 0.45 electrons, and the two across it 0.46 each on average; Al2's p orbital along the axis of Vzz holds 0.41 electrons, and the two across it 0.43 each on average. These counts move charge from anions to cations, so they compare only between sites with like neighbours, and to about 0.03 electron. In our tests an imbalance of under 0.2 electron followed the gradient poorly.", "Where the asymmetry is near 1, Vzz's sign and axis say little.", "The remaining notes are on the crystal's structure and ground state.", "The electrons with a U may settle in several states, and this is the lowest that a search found in this cell."]}, "run_times": {"this_property": ["r²SCAN+U single point with electric field gradients (76 atoms, 160 k-points, spin-polarised): 3.1 min on 16 vCPUs (AMD EPYC).", "r²SCAN+U single point (76 atoms, 160 k-points, spin-polarised): 1.9 min on 32 vCPUs (AMD EPYC).", "Together these used 1.9 vCPU-hours."]}}